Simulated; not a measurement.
{"material": "amorphous Si₀.₆Ba₀.₄O₁.₆ on GaN", "family": "amorphous insulators on GaN and silicon carbide", "design": {"channel": "GaN", "host": "Si", "guest": "Ba", "share": 0.4, "nitrogen": 0}, "what": "one periodic stack of amorphous Si₀.₆Ba₀.₄O₁.₆ and GaN(0001), with two interfaces", "formula": "Ba17Ga120H18N120O78Si26", "method": "Quenched from the melt with the learned potential PET-MAD, and partly relaxed in r²SCAN with the channel's inner planes held. The barriers use this stack's line-up, HSE06 edges for the channel, and dielectric-dependent PBE0 edges for the vibrating glass. The channel is two mirrored halves, whose backs are capped with hydrogen and face each other across a gap.", "check_against_measurements": {"summary": "Barriers for holes were compared with 18 photoemission values from three groups, mostly of simple oxides on GaN. A change of insulator within one group's values was 0.63 eV off, against 1.03 eV for predicting no change, but among the metal oxides alone it was hardly better than predicting no change. Barriers for electrons failed the same check (1.6 eV off, no better than no change), and oxynitrides, the interface's own dipole and the other properties are unchecked.", "properties": {"barrier for holes": {"bar": "missed, with an error in a change of 0.63 eV, where 0.5 was allowed and predicting no change gives 1.03", "least_change_taken_as_resolved": "0.65 eV"}}, "failed": {"barrier for electrons": "an error in a change of 1.63 eV, against a bar of 0.50 and 1.60 for predicting no change"}}, "known_limit": "Against 12 measured cases on GaN and SiC, ten of this method's conduction edges were within about 0.8 eV, as often high as low. MgO's was about 3 eV too low, and that of an oxide of Al and Ti 1.5 eV too high. So a change in the barrier for electrons between insulators was no better than predicting none.", "caveats": ["By our own rule, a cell is partly crystallised if its cations' strongest Bragg peak is over half a perfect crystal's. Glassy ones have 0.15 to 0.4 of it, and some lie between.", "The hybrid's gaps of these glasses can miss those of real films by about 2 eV either way. Silica's is 9.9 eV against a measured 8.9 (Afanas'ev and Stesmans, 2000), and MgO's barriers on GaN are 2.3 eV for holes and 0.1 for electrons, against a measured 1.2 and 2.8 (Supardan and colleagues, 2019)."], "against_photoemission": "This very pair wasn't compared. In the check's SiO₂ on GaN, the barrier for holes is within 0.1 eV of the median of 2 series of measurements (whose values span 1.2 eV). This design may miss by another amount.", "quench_ps": 13.8, "partly_crystallised": false, "strongest_bragg_peak_of_the_cations": 0.192, "barriers_ev": {"electrons": 2.053, "holes": 2.097}, "r2scan_gap_at_one_k_point_ev": 1.826, "largest_force_left_ev_angstrom": 0.103, "structure_from_learned_potential": {"lattice_angstrom": [[9.567, 5.524, 0.0], [-9.567, 5.524, 0.0], [0.0, 0.0, 48.889]], "sites_fractional": [["Ga", 0.0015, 0.5002, 0.5715], ["Ga", 0.1667, 0.8326, 0.5715], ["Ga", 0.0009, 0.0008, 0.5722], ["Ga", 0.1658, 0.3332, 0.578], ["Ga", 0.3433, 0.666, 0.575], ["Ga", 0.3359, 0.1725, 0.5739], ["Ga", 0.5016, 0.5002, 0.5735], ["Ga", 0.6698, 0.8338, 0.5734], ["Ga", 0.4937, 0.9929, 0.573], ["Ga", 0.6662, 0.3294, 0.5724], ["Ga", 0.8319, 0.6652, 0.5737], ["Ga", 0.832, 0.162, 0.5738], ["N", 0.1757, 0.6692, 0.5609], ["N", 0.3309, 0.0026, 0.5608], ["N", 0.1681, 0.1698, 0.5617], ["N", 0.3312, 0.4942, 0.5614], ["N", 0.5038, 0.8327, 0.5601], ["N", 0.5012, 0.3333, 0.5593], ["N", 0.6679, 0.6666, 0.5607], ["N", 0.835, 0.9997, 0.5592], ["N", 0.664, 0.1602, 0.5611], ["N", 0.8318, 0.4984, 0.5601], ["N", 0.0003, 0.8323, 0.5604], ["N", 0.9998, 0.3309, 0.5618], ["Ga", 0.1691, 0.6672, 0.5207], ["Ga", 0.3334, 0.0013, 0.5206], ["Ga", 0.1674, 0.1683, 0.5214], ["Ga", 0.3324, 0.4984, 0.5215], ["Ga", 0.5006, 0.8328, 0.5207], ["Ga", 0.5, 0.3335, 0.5204], ["Ga", 0.6666, 0.6666, 0.5208], ["Ga", 0.8331, 0.9998, 0.5202], ["Ga", 0.6666, 0.1656, 0.5209], ["Ga", 0.8326, 0.4998, 0.5204], ["Ga", 0.9996, 0.8333, 0.5204], ["Ga", 0.0007, 0.3321, 0.5214], ["N", 0.0, 0.5, 0.5077], ["N", 0.1667, 0.8333, 0.5077], ["N", 0.0, 0.0, 0.5077], ["N", 0.1667, 0.3333, 0.5077], ["N", 0.3333, 0.6667, 0.5077], ["N", 0.3333, 0.1667, 0.5077], ["N", 0.5, 0.5, 0.5077], ["N", 0.6667, 0.8333, 0.5077], ["N", 0.5, 0.0, 0.5077], ["N", 0.6667, 0.3333, 0.5077], ["N", 0.8333, 0.6667, 0.5077], ["N", 0.8333, 0.1667, 0.5077], ["Ga", 0.0, 0.5, 0.4677], ["Ga", 0.1667, 0.8333, 0.4677], ["Ga", 0.0, 0.0, 0.4677], ["Ga", 0.1667, 0.3333, 0.4677], ["Ga", 0.3333, 0.6667, 0.4677], ["Ga", 0.3333, 0.1667, 0.4677], ["Ga", 0.5, 0.5, 0.4677], ["Ga", 0.6667, 0.8333, 0.4677], ["Ga", 0.5, 0.0, 0.4677], ["Ga", 0.6667, 0.3333, 0.4677], ["Ga", 0.8333, 0.6667, 0.4677], ["Ga", 0.8333, 0.1667, 0.4677], ["N", 0.1667, 0.6667, 0.4546], ["N", 0.3333, 1.0, 0.4546], ["N", 0.1667, 0.1667, 0.4546], ["N", 0.3333, 0.5, 0.4546], ["N", 0.5, 0.8333, 0.4546], ["N", 0.5, 0.3333, 0.4546], ["N", 0.6667, 0.6667, 0.4546], ["N", 0.8333, 1.0, 0.4546], ["N", 0.6667, 0.1667, 0.4546], ["N", 0.8333, 0.5, 0.4546], ["N", 0.0, 0.8333, 0.4546], ["N", 1.0, 0.3333, 0.4546], ["Ga", 0.1667, 0.6667, 0.4145], ["Ga", 0.3333, 1.0, 0.4145], ["Ga", 0.1667, 0.1667, 0.4145], ["Ga", 0.3333, 0.5, 0.4145], ["Ga", 0.5, 0.8333, 0.4145], ["Ga", 0.5, 0.3333, 0.4145], ["Ga", 0.6667, 0.6667, 0.4145], ["Ga", 0.8333, 1.0, 0.4145], ["Ga", 0.6667, 0.1667, 0.4145], ["Ga", 0.8333, 0.5, 0.4145], ["Ga", 0.0, 0.8333, 0.4145], ["Ga", 1.0, 0.3333, 0.4145], ["N", 0.0, 0.5, 0.4014], ["N", 0.1667, 0.8333, 0.4014], ["N", 0.0, 0.0, 0.4014], ["N", 0.1667, 0.3333, 0.4014], ["N", 0.3333, 0.6667, 0.4014], ["N", 0.3333, 0.1667, 0.4014], ["N", 0.5, 0.5, 0.4014], ["N", 0.6667, 0.8333, 0.4014], ["N", 0.5, 0.0, 0.4014], ["N", 0.6667, 0.3333, 0.4014], ["N", 0.8333, 0.6667, 0.4014], ["N", 0.8333, 0.1667, 0.4014], ["Ga", 0.0, 0.5, 0.3614], ["Ga", 0.1667, 0.8333, 0.3614], ["Ga", 0.0, 0.0, 0.3614], ["Ga", 0.1667, 0.3333, 0.3614], ["Ga", 0.3333, 0.6667, 0.3614], ["Ga", 0.3333, 0.1667, 0.3614], ["Ga", 0.5, 0.5, 0.3614], ["Ga", 0.6667, 0.8333, 0.3614], ["Ga", 0.5, 0.0, 0.3614], ["Ga", 0.6667, 0.3333, 0.3614], ["Ga", 0.8333, 0.6667, 0.3614], ["Ga", 0.8333, 0.1667, 0.3614], ["N", 0.1667, 0.6667, 0.3483], ["N", 0.3333, 1.0, 0.3483], ["N", 0.1667, 0.1667, 0.3483], ["N", 0.3333, 0.5, 0.3483], ["N", 0.5, 0.8333, 0.3483], ["N", 0.5, 0.3333, 0.3483], ["N", 0.6667, 0.6667, 0.3483], ["N", 0.8333, 1.0, 0.3483], ["N", 0.6667, 0.1667, 0.3483], ["N", 0.8333, 0.5, 0.3483], ["N", 0.0, 0.8333, 0.3483], ["N", 1.0, 0.3333, 0.3483], ["H", 0.3333, 1.0, 0.3275], ["H", 0.1667, 0.1667, 0.3275], ["H", 0.3333, 0.5, 0.3275], ["H", 0.5, 0.8333, 0.3275], ["H", 0.6667, 0.6667, 0.3275], ["H", 0.6667, 0.1667, 0.3275], ["H", 0.8333, 0.5, 0.3275], ["H", 0.0, 0.8333, 0.3275], ["H", 1.0, 0.3333, 0.3275], ["Ga", 0.9971, 0.4981, 0.9968], ["Ga", 0.1654, 0.8336, 0.9996], ["Ga", 0.0001, 0.0016, 0.0003], ["Ga", 0.1677, 0.3366, 0.0006], ["Ga", 0.3369, 0.6673, 0.997], ["Ga", 0.3327, 0.1719, 0.0017], ["Ga", 0.4994, 0.4995, 0.0018], ["Ga", 0.668, 0.8345, 0.0007], ["Ga", 0.5041, 0.0003, 0.0006], ["Ga", 0.6586, 0.3268, 0.9985], ["Ga", 0.8353, 0.6671, 0.9995], ["Ga", 0.8337, 0.1685, 0.0017], ["N", 0.167, 0.6666, 0.0111], ["N", 0.3348, 0.0016, 0.0115], ["N", 0.1631, 0.1671, 0.0139], ["N", 0.3334, 0.503, 0.0136], ["N", 0.4998, 0.8319, 0.0133], ["N", 0.4993, 0.3343, 0.0147], ["N", 0.6685, 0.6677, 0.0123], ["N", 0.8345, 0.0004, 0.0137], ["N", 0.6668, 0.1665, 0.0141], ["N", 0.83, 0.4976, 0.0116], ["N", 0.0003, 0.834, 0.0135], ["N", 0.0006, 0.3353, 0.0126], ["Ga", 0.1669, 0.666, 0.0517], ["Ga", 0.3336, 0.9999, 0.0527], ["Ga", 0.1658, 0.1668, 0.0534], ["Ga", 0.3332, 0.501, 0.053], ["Ga", 0.4993, 0.8323, 0.0529], ["Ga", 0.5008, 0.3336, 0.0536], ["Ga", 0.6674, 0.667, 0.0529], ["Ga", 0.8337, 0.0, 0.0533], ["Ga", 0.6666, 0.1671, 0.0533], ["Ga", 0.833, 0.4992, 0.0519], ["Ga", 0.0001, 0.8333, 0.0531], ["Ga", 0.0004, 0.3343, 0.0527], ["N", 0.0, 0.5, 0.0662], ["N", 0.1667, 0.8333, 0.0662], ["N", 0.0, 0.0, 0.0662], ["N", 0.1667, 0.3333, 0.0662], ["N", 0.3333, 0.6667, 0.0662], ["N", 0.3333, 0.1667, 0.0662], ["N", 0.5, 0.5, 0.0662], ["N", 0.6667, 0.8333, 0.0662], ["N", 0.5, 0.0, 0.0662], ["N", 0.6667, 0.3333, 0.0662], ["N", 0.8333, 0.6667, 0.0662], ["N", 0.8333, 0.1667, 0.0662], ["Ga", 0.0, 0.5, 0.1062], ["Ga", 0.1667, 0.8333, 0.1062], ["Ga", 0.0, 0.0, 0.1062], ["Ga", 0.1667, 0.3333, 0.1062], ["Ga", 0.3333, 0.6667, 0.1062], ["Ga", 0.3333, 0.1667, 0.1062], ["Ga", 0.5, 0.5, 0.1062], ["Ga", 0.6667, 0.8333, 0.1062], ["Ga", 0.5, 0.0, 0.1062], ["Ga", 0.6667, 0.3333, 0.1062], ["Ga", 0.8333, 0.6667, 0.1062], ["Ga", 0.8333, 0.1667, 0.1062], ["N", 0.1667, 0.6667, 0.1193], ["N", 0.3333, 1.0, 0.1193], ["N", 0.1667, 0.1667, 0.1193], ["N", 0.3333, 0.5, 0.1193], ["N", 0.5, 0.8333, 0.1193], ["N", 0.5, 0.3333, 0.1193], ["N", 0.6667, 0.6667, 0.1193], ["N", 0.8333, 1.0, 0.1193], ["N", 0.6667, 0.1667, 0.1193], ["N", 0.8333, 0.5, 0.1193], ["N", 0.0, 0.8333, 0.1193], ["N", 1.0, 0.3333, 0.1193], ["Ga", 0.1667, 0.6667, 0.1594], ["Ga", 0.3333, 1.0, 0.1594], ["Ga", 0.1667, 0.1667, 0.1594], ["Ga", 0.3333, 0.5, 0.1594], ["Ga", 0.5, 0.8333, 0.1594], ["Ga", 0.5, 0.3333, 0.1594], ["Ga", 0.6667, 0.6667, 0.1594], ["Ga", 0.8333, 1.0, 0.1594], ["Ga", 0.6667, 0.1667, 0.1594], ["Ga", 0.8333, 0.5, 0.1594], ["Ga", 0.0, 0.8333, 0.1594], ["Ga", 1.0, 0.3333, 0.1594], ["N", 0.0, 0.5, 0.1725], ["N", 0.1667, 0.8333, 0.1725], ["N", 0.0, 0.0, 0.1725], ["N", 0.1667, 0.3333, 0.1725], ["N", 0.3333, 0.6667, 0.1725], ["N", 0.3333, 0.1667, 0.1725], ["N", 0.5, 0.5, 0.1725], ["N", 0.6667, 0.8333, 0.1725], ["N", 0.5, 0.0, 0.1725], ["N", 0.6667, 0.3333, 0.1725], ["N", 0.8333, 0.6667, 0.1725], ["N", 0.8333, 0.1667, 0.1725], ["Ga", 0.0, 0.5, 0.2125], ["Ga", 0.1667, 0.8333, 0.2125], ["Ga", 0.0, 0.0, 0.2125], ["Ga", 0.1667, 0.3333, 0.2125], ["Ga", 0.3333, 0.6667, 0.2125], ["Ga", 0.3333, 0.1667, 0.2125], ["Ga", 0.5, 0.5, 0.2125], ["Ga", 0.6667, 0.8333, 0.2125], ["Ga", 0.5, 0.0, 0.2125], ["Ga", 0.6667, 0.3333, 0.2125], ["Ga", 0.8333, 0.6667, 0.2125], ["Ga", 0.8333, 0.1667, 0.2125], ["N", 0.1667, 0.6667, 0.2256], ["N", 0.3333, 1.0, 0.2256], ["N", 0.1667, 0.1667, 0.2256], ["N", 0.3333, 0.5, 0.2256], ["N", 0.5, 0.8333, 0.2256], ["N", 0.5, 0.3333, 0.2256], ["N", 0.6667, 0.6667, 0.2256], ["N", 0.8333, 1.0, 0.2256], ["N", 0.6667, 0.1667, 0.2256], ["N", 0.8333, 0.5, 0.2256], ["N", 0.0, 0.8333, 0.2256], ["N", 1.0, 0.3333, 0.2256], ["H", 0.3333, 1.0, 0.2465], ["H", 0.1667, 0.1667, 0.2465], ["H", 0.3333, 0.5, 0.2465], ["H", 0.5, 0.8333, 0.2465], ["H", 0.6667, 0.6667, 0.2465], ["H", 0.6667, 0.1667, 0.2465], ["H", 0.8333, 0.5, 0.2465], ["H", 0.0, 0.8333, 0.2465], ["H", 1.0, 0.3333, 0.2465], ["O", 0.1562, 0.3312, 0.6155], ["Si", 0.0951, 0.4059, 0.7597], ["O", 0.5431, 0.3626, 0.6531], ["Ba", 0.2579, 0.2844, 0.7211], ["O", 0.4796, 0.4827, 0.964], ["O", 0.1689, 0.4716, 0.8886], ["Si", 0.5155, 0.3357, 0.6201], ["Ba", 0.5183, 0.6652, 0.9272], ["O", 0.0303, 0.405, 0.6531], ["Si", 0.845, 0.9967, 0.6216], ["Si", 0.7644, 0.7519, 0.7413], ["O", 0.9992, 0.9832, 0.962], ["Ba", 0.0013, 0.2055, 0.9242], ["Ba", 0.8949, 0.0729, 0.7068], ["O", 0.144, 0.8464, 0.9612], ["O", 0.2256, 0.7656, 0.8713], ["O", 0.2462, 0.5126, 0.827], ["Ba", 0.2904, 0.2759, 0.8712], ["Si", 0.0795, 0.7216, 0.8547], ["Si", 0.4714, 0.0598, 0.8186], ["O", 0.6981, 0.4923, 0.6954], ["O", 0.3786, 0.9936, 0.7899], ["O", 0.2537, 0.7094, 0.7211], ["Ba", 0.4806, 0.4847, 0.7837], ["O", 0.4877, 0.7041, 0.811], ["Si", 0.1031, 0.3597, 0.8214], ["O", 0.6084, 0.186, 0.898], ["O", 0.8172, 0.1221, 0.6109], ["O", 0.7138, 0.85, 0.61], ["Si", 0.9988, 0.844, 0.9514], ["O", 0.0094, 0.5348, 0.6077], ["Si", 0.0238, 0.4336, 0.8751], ["O", 0.0294, 0.2725, 0.7402], ["Ba", 0.1497, 0.0133, 0.816], ["O", 0.05, 0.5258, 0.7512], ["O", 0.5139, 0.7692, 0.6598], ["O", 0.3271, 0.1931, 0.7708], ["O", 0.542, 0.486, 0.6095], ["O", 0.1401, 0.2551, 0.6697], ["O", 0.2665, 0.7204, 0.6427], ["O", 0.7428, 0.7812, 0.7095], ["O", 0.0004, 0.5096, 0.6992], ["O", 0.0007, 0.8384, 0.9177], ["O", 0.6171, 0.2903, 0.963], ["O", 0.4205, 0.1545, 0.8335], ["Si", 0.0698, 0.9422, 0.8905], ["Si", 0.0893, 0.6236, 0.7232], ["Ba", 0.1515, 0.0479, 0.6531], ["O", 0.3414, 0.9857, 0.6527], ["O", 0.6808, 0.3252, 0.7354], ["O", 0.8152, 0.1419, 0.9639], ["Si", 0.6299, 0.0542, 0.8933], ["O", 0.4062, 0.6564, 0.6091], ["Ba", 0.6196, 0.0613, 0.6508], ["O", 0.446, 0.0781, 0.7383], ["O", 0.1076, 0.0036, 0.7099], ["O", 0.7026, 0.0577, 0.865], ["O", 0.2367, 0.0281, 0.891], ["O", 0.3063, 0.5112, 0.6551], ["O", 0.7597, 0.5989, 0.7461], ["O", 0.9853, 0.5614, 0.8666], ["Ba", 0.4957, 0.7741, 0.7175], ["Si", 0.5911, 0.1682, 0.7215], ["O", 0.1938, 0.3462, 0.9627], ["O", 0.6767, 0.8607, 0.9624], ["Si", 0.6771, 0.0027, 0.9533], ["O", 0.9924, 0.3528, 0.8447], ["O", 0.65, 0.7578, 0.7604], ["O", 0.013, 0.0472, 0.8849], ["O", 0.8702, 0.6784, 0.6112], ["Ba", 0.2547, 0.7059, 0.7882], ["O", 0.895, 0.3391, 0.8947], ["Si", 0.0651, 0.8861, 0.733], ["O", 0.8614, 0.6982, 0.9612], ["Si", 0.303, 0.8703, 0.6303], ["O", 0.3496, 0.3538, 0.92], ["O", 0.1284, 0.2305, 0.8232], ["O", 0.6324, 0.2981, 0.6094], ["Si", 0.336, 0.3461, 0.9527], ["O", 0.694, 0.0105, 0.9197], ["O", 0.3543, 0.6742, 0.9598], ["Ba", 0.1699, 0.6523, 0.9299], ["O", 0.842, 0.9869, 0.6545], ["O", 0.4301, 0.931, 0.6083], ["O", 0.4311, 0.7075, 0.8629], ["O", 0.5318, 0.9919, 0.9627], ["O", 0.5501, 0.209, 0.6912], ["Si", 0.6596, 0.4606, 0.7286], ["O", 0.47, 0.4986, 0.8432], ["Si", 0.6454, 0.3572, 0.676], ["Si", 0.3888, 0.8292, 0.8653], ["O", 0.0276, 0.7313, 0.7228], ["O", 0.1456, 0.8167, 0.6135], ["O", 0.6576, 0.0736, 0.7139], ["O", 0.3188, 0.2018, 0.965], ["O", 0.4266, 0.9118, 0.836], ["O", 0.9898, 0.0104, 0.6098], ["Si", 0.38, 0.6664, 0.6415], ["O", 0.9275, 0.8708, 0.7497], ["O", 0.265, 0.4826, 0.7598], ["O", 0.4666, 0.9136, 0.8928], ["O", 0.0415, 0.3753, 0.792], ["O", 0.3603, 0.2083, 0.6117], ["Si", 0.9547, 0.4775, 0.6679], ["O", 0.7853, 0.3608, 0.6644], ["O", 0.9872, 0.4858, 0.9598], ["O", 0.021, 0.8245, 0.8647], ["O", 0.6333, 0.1281, 0.8114], ["O", 0.9759, 0.6244, 0.6543], ["O", 0.5042, 0.4286, 0.7323], ["Ba", 0.6995, 0.6916, 0.655], ["Si", 0.9965, 0.6568, 0.6217], ["Ba", 0.721, 0.3075, 0.8513], ["O", 0.0992, 0.7396, 0.8226], ["Ba", 0.78, 0.4391, 0.9312], ["O", 0.1861, 0.9279, 0.7568], ["Si", 0.4138, 0.6027, 0.8369], ["Ba", 0.7039, 0.9464, 0.8205], ["Si", 0.3419, 0.0625, 0.7631], ["Si", 0.1566, 0.3705, 0.6476], ["Ba", 0.3995, 0.0849, 0.9325]]}, "structure_after_r2scan": {"lattice_angstrom": [[9.567, 5.524, 0.0], [-9.567, 5.524, 0.0], [0.0, 0.0, 48.889]], "sites_fractional": [["Ga", 0.0018, 0.5001, 0.5718], ["Ga", 0.1667, 0.8323, 0.5716], ["Ga", 0.0008, 0.0002, 0.5724], ["Ga", 0.166, 0.3326, 0.578], ["Ga", 0.3427, 0.665, 0.575], ["Ga", 0.3361, 0.1721, 0.5741], ["Ga", 0.5019, 0.4999, 0.5737], ["Ga", 0.6695, 0.833, 0.5735], ["Ga", 0.4928, 0.9914, 0.5733], ["Ga", 0.6665, 0.3286, 0.5726], ["Ga", 0.832, 0.6646, 0.5739], ["Ga", 0.832, 0.1616, 0.5739], ["N", 0.1755, 0.6692, 0.561], ["N", 0.3308, 0.002, 0.561], ["N", 0.1683, 0.1693, 0.5618], ["N", 0.3316, 0.4938, 0.5615], ["N", 0.5034, 0.8321, 0.5603], ["N", 0.5017, 0.3329, 0.5595], ["N", 0.6682, 0.6662, 0.5608], ["N", 0.8351, 0.9993, 0.5593], ["N", 0.6635, 0.1592, 0.5613], ["N", 0.8319, 0.4979, 0.5603], ["N", 0.0003, 0.8318, 0.5605], ["N", 0.0, 0.3309, 0.562], ["Ga", 0.169, 0.6672, 0.5207], ["Ga", 0.3334, 0.0013, 0.5206], ["Ga", 0.1674, 0.1683, 0.5215], ["Ga", 0.3325, 0.4983, 0.5215], ["Ga", 0.5006, 0.8329, 0.5207], ["Ga", 0.5001, 0.3335, 0.5204], ["Ga", 0.6667, 0.6666, 0.5209], ["Ga", 0.8331, 0.9998, 0.5203], ["Ga", 0.6665, 0.1655, 0.521], ["Ga", 0.8325, 0.4998, 0.5206], ["Ga", 0.9995, 0.8332, 0.5205], ["Ga", 0.0006, 0.3322, 0.5214], ["N", 0.0, 0.5, 0.5077], ["N", 0.1667, 0.8333, 0.5077], ["N", 0.0, 0.0, 0.5077], ["N", 0.1667, 0.3333, 0.5077], ["N", 0.3333, 0.6667, 0.5077], ["N", 0.3333, 0.1667, 0.5077], ["N", 0.5, 0.5, 0.5077], ["N", 0.6667, 0.8333, 0.5077], ["N", 0.5, 0.0, 0.5077], ["N", 0.6667, 0.3333, 0.5077], ["N", 0.8333, 0.6667, 0.5077], ["N", 0.8333, 0.1667, 0.5077], ["Ga", 0.0, 0.5, 0.4677], ["Ga", 0.1667, 0.8333, 0.4677], ["Ga", 0.0, 0.0, 0.4677], ["Ga", 0.1667, 0.3333, 0.4677], ["Ga", 0.3333, 0.6667, 0.4677], ["Ga", 0.3333, 0.1667, 0.4677], ["Ga", 0.5, 0.5, 0.4677], ["Ga", 0.6667, 0.8333, 0.4677], ["Ga", 0.5, 0.0, 0.4677], ["Ga", 0.6667, 0.3333, 0.4677], ["Ga", 0.8333, 0.6667, 0.4677], ["Ga", 0.8333, 0.1667, 0.4677], ["N", 0.1667, 0.6667, 0.4546], ["N", 0.3333, 1.0, 0.4546], ["N", 0.1667, 0.1667, 0.4546], ["N", 0.3333, 0.5, 0.4546], ["N", 0.5, 0.8333, 0.4546], ["N", 0.5, 0.3333, 0.4546], ["N", 0.6667, 0.6667, 0.4546], ["N", 0.8333, 1.0, 0.4546], ["N", 0.6667, 0.1667, 0.4546], ["N", 0.8333, 0.5, 0.4546], ["N", 0.0, 0.8333, 0.4546], ["N", 1.0, 0.3333, 0.4546], ["Ga", 0.1667, 0.6667, 0.4145], ["Ga", 0.3333, 1.0, 0.4145], ["Ga", 0.1667, 0.1667, 0.4145], ["Ga", 0.3333, 0.5, 0.4145], ["Ga", 0.5, 0.8333, 0.4145], ["Ga", 0.5, 0.3333, 0.4145], ["Ga", 0.6667, 0.6667, 0.4145], ["Ga", 0.8333, 1.0, 0.4145], ["Ga", 0.6667, 0.1667, 0.4145], ["Ga", 0.8333, 0.5, 0.4145], ["Ga", 0.0, 0.8333, 0.4145], ["Ga", 1.0, 0.3333, 0.4145], ["N", 0.0, 0.5, 0.4014], ["N", 0.1667, 0.8333, 0.4014], ["N", 0.0, 0.0, 0.4014], ["N", 0.1667, 0.3333, 0.4014], ["N", 0.3333, 0.6667, 0.4014], ["N", 0.3333, 0.1667, 0.4014], ["N", 0.5, 0.5, 0.4014], ["N", 0.6667, 0.8333, 0.4014], ["N", 0.5, 0.0, 0.4014], ["N", 0.6667, 0.3333, 0.4014], ["N", 0.8333, 0.6667, 0.4014], ["N", 0.8333, 0.1667, 0.4014], ["Ga", 0.0, 0.5, 0.3614], ["Ga", 0.1667, 0.8333, 0.3614], ["Ga", 0.0, 0.0, 0.3614], ["Ga", 0.1667, 0.3333, 0.3614], ["Ga", 0.3333, 0.6667, 0.3614], ["Ga", 0.3333, 0.1667, 0.3614], ["Ga", 0.5, 0.5, 0.3614], ["Ga", 0.6667, 0.8333, 0.3614], ["Ga", 0.5, 0.0, 0.3614], ["Ga", 0.6667, 0.3333, 0.3614], ["Ga", 0.8333, 0.6667, 0.3614], ["Ga", 0.8333, 0.1667, 0.3614], ["N", 0.1667, 0.6667, 0.3483], ["N", 0.3333, 1.0, 0.3483], ["N", 0.1667, 0.1667, 0.3483], ["N", 0.3333, 0.5, 0.3483], ["N", 0.5, 0.8333, 0.3483], ["N", 0.5, 0.3333, 0.3483], ["N", 0.6667, 0.6667, 0.3483], ["N", 0.8333, 1.0, 0.3483], ["N", 0.6667, 0.1667, 0.3483], ["N", 0.8333, 0.5, 0.3483], ["N", 0.0, 0.8333, 0.3483], ["N", 1.0, 0.3333, 0.3483], ["H", 0.3333, 1.0, 0.3275], ["H", 0.1667, 0.1667, 0.3275], ["H", 0.3333, 0.5, 0.3275], ["H", 0.5, 0.8333, 0.3275], ["H", 0.6667, 0.6667, 0.3275], ["H", 0.6667, 0.1667, 0.3275], ["H", 0.8333, 0.5, 0.3275], ["H", 0.0, 0.8333, 0.3275], ["H", 1.0, 0.3333, 0.3275], ["Ga", 0.9958, 0.4989, 0.997], ["Ga", 0.1647, 0.8349, 0.0], ["Ga", 0.9993, 0.0023, 0.0006], ["Ga", 0.1675, 0.3376, 0.0005], ["Ga", 0.3351, 0.6685, 0.9971], ["Ga", 0.3324, 0.1736, 0.0018], ["Ga", 0.4987, 0.5007, 0.0016], ["Ga", 0.6669, 0.8351, 0.0005], ["Ga", 0.5042, 0.0013, 0.0009], ["Ga", 0.6583, 0.3278, 0.999], ["Ga", 0.8349, 0.6683, 1.0], ["Ga", 0.8331, 0.1688, 0.0016], ["N", 0.1659, 0.6675, 0.0114], ["N", 0.3349, 0.0033, 0.0115], ["N", 0.1629, 0.1682, 0.0139], ["N", 0.3329, 0.5041, 0.0135], ["N", 0.4992, 0.8324, 0.0134], ["N", 0.4988, 0.336, 0.0147], ["N", 0.6677, 0.6687, 0.0123], ["N", 0.8334, 0.0007, 0.0137], ["N", 0.667, 0.1675, 0.0142], ["N", 0.8293, 0.4987, 0.012], ["N", 1.0, 0.8352, 0.0138], ["N", 0.0002, 0.3358, 0.0125], ["Ga", 0.1666, 0.6661, 0.0518], ["Ga", 0.3337, 0.0002, 0.0527], ["Ga", 0.1657, 0.167, 0.0534], ["Ga", 0.3331, 0.5011, 0.053], ["Ga", 0.4992, 0.8323, 0.0529], ["Ga", 0.5007, 0.3339, 0.0536], ["Ga", 0.6672, 0.667, 0.0529], ["Ga", 0.8335, 0.0, 0.0533], ["Ga", 0.6667, 0.1672, 0.0534], ["Ga", 0.8329, 0.4994, 0.0521], ["Ga", 0.9999, 0.8335, 0.0533], ["Ga", 0.0003, 0.3344, 0.0527], ["N", 0.0, 0.5, 0.0662], ["N", 0.1667, 0.8333, 0.0662], ["N", 0.0, 0.0, 0.0662], ["N", 0.1667, 0.3333, 0.0662], ["N", 0.3333, 0.6667, 0.0662], ["N", 0.3333, 0.1667, 0.0662], ["N", 0.5, 0.5, 0.0662], ["N", 0.6667, 0.8333, 0.0662], ["N", 0.5, 0.0, 0.0662], ["N", 0.6667, 0.3333, 0.0662], ["N", 0.8333, 0.6667, 0.0662], ["N", 0.8333, 0.1667, 0.0662], ["Ga", 0.0, 0.5, 0.1062], ["Ga", 0.1667, 0.8333, 0.1062], ["Ga", 0.0, 0.0, 0.1062], ["Ga", 0.1667, 0.3333, 0.1062], ["Ga", 0.3333, 0.6667, 0.1062], ["Ga", 0.3333, 0.1667, 0.1062], ["Ga", 0.5, 0.5, 0.1062], ["Ga", 0.6667, 0.8333, 0.1062], ["Ga", 0.5, 0.0, 0.1062], ["Ga", 0.6667, 0.3333, 0.1062], ["Ga", 0.8333, 0.6667, 0.1062], ["Ga", 0.8333, 0.1667, 0.1062], ["N", 0.1667, 0.6667, 0.1193], ["N", 0.3333, 1.0, 0.1193], ["N", 0.1667, 0.1667, 0.1193], ["N", 0.3333, 0.5, 0.1193], ["N", 0.5, 0.8333, 0.1193], ["N", 0.5, 0.3333, 0.1193], ["N", 0.6667, 0.6667, 0.1193], ["N", 0.8333, 1.0, 0.1193], ["N", 0.6667, 0.1667, 0.1193], ["N", 0.8333, 0.5, 0.1193], ["N", 0.0, 0.8333, 0.1193], ["N", 1.0, 0.3333, 0.1193], ["Ga", 0.1667, 0.6667, 0.1594], ["Ga", 0.3333, 1.0, 0.1594], ["Ga", 0.1667, 0.1667, 0.1594], ["Ga", 0.3333, 0.5, 0.1594], ["Ga", 0.5, 0.8333, 0.1594], ["Ga", 0.5, 0.3333, 0.1594], ["Ga", 0.6667, 0.6667, 0.1594], ["Ga", 0.8333, 1.0, 0.1594], ["Ga", 0.6667, 0.1667, 0.1594], ["Ga", 0.8333, 0.5, 0.1594], ["Ga", 0.0, 0.8333, 0.1594], ["Ga", 1.0, 0.3333, 0.1594], ["N", 0.0, 0.5, 0.1725], ["N", 0.1667, 0.8333, 0.1725], ["N", 0.0, 0.0, 0.1725], ["N", 0.1667, 0.3333, 0.1725], ["N", 0.3333, 0.6667, 0.1725], ["N", 0.3333, 0.1667, 0.1725], ["N", 0.5, 0.5, 0.1725], ["N", 0.6667, 0.8333, 0.1725], ["N", 0.5, 0.0, 0.1725], ["N", 0.6667, 0.3333, 0.1725], ["N", 0.8333, 0.6667, 0.1725], ["N", 0.8333, 0.1667, 0.1725], ["Ga", 0.0, 0.5, 0.2125], ["Ga", 0.1667, 0.8333, 0.2125], ["Ga", 0.0, 0.0, 0.2125], ["Ga", 0.1667, 0.3333, 0.2125], ["Ga", 0.3333, 0.6667, 0.2125], ["Ga", 0.3333, 0.1667, 0.2125], ["Ga", 0.5, 0.5, 0.2125], ["Ga", 0.6667, 0.8333, 0.2125], ["Ga", 0.5, 0.0, 0.2125], ["Ga", 0.6667, 0.3333, 0.2125], ["Ga", 0.8333, 0.6667, 0.2125], ["Ga", 0.8333, 0.1667, 0.2125], ["N", 0.1667, 0.6667, 0.2256], ["N", 0.3333, 1.0, 0.2256], ["N", 0.1667, 0.1667, 0.2256], ["N", 0.3333, 0.5, 0.2256], ["N", 0.5, 0.8333, 0.2256], ["N", 0.5, 0.3333, 0.2256], ["N", 0.6667, 0.6667, 0.2256], ["N", 0.8333, 1.0, 0.2256], ["N", 0.6667, 0.1667, 0.2256], ["N", 0.8333, 0.5, 0.2256], ["N", 0.0, 0.8333, 0.2256], ["N", 1.0, 0.3333, 0.2256], ["H", 0.3333, 1.0, 0.2465], ["H", 0.1667, 0.1667, 0.2465], ["H", 0.3333, 0.5, 0.2465], ["H", 0.5, 0.8333, 0.2465], ["H", 0.6667, 0.6667, 0.2465], ["H", 0.6667, 0.1667, 0.2465], ["H", 0.8333, 0.5, 0.2465], ["H", 0.0, 0.8333, 0.2465], ["H", 1.0, 0.3333, 0.2465], ["O", 0.1568, 0.327, 0.6157], ["Si", 0.0798, 0.3951, 0.7609], ["O", 0.5435, 0.3632, 0.6534], ["Ba", 0.2481, 0.2841, 0.7216], ["O", 0.4777, 0.4866, 0.9638], ["O", 0.1671, 0.482, 0.8889], ["Si", 0.5164, 0.336, 0.6202], ["Ba", 0.5061, 0.6666, 0.9265], ["O", 0.0269, 0.4021, 0.6521], ["Si", 0.843, 0.9949, 0.6217], ["Si", 0.7587, 0.7527, 0.7416], ["O", 0.9967, 0.9836, 0.9624], ["Ba", 0.0006, 0.2131, 0.9237], ["Ba", 0.8914, 0.0685, 0.7064], ["O", 0.1421, 0.8483, 0.9617], ["O", 0.2187, 0.769, 0.8713], ["O", 0.2325, 0.5202, 0.8277], ["Ba", 0.2905, 0.2694, 0.8704], ["Si", 0.0757, 0.7273, 0.8539], ["Si", 0.4564, 0.0642, 0.8186], ["O", 0.6955, 0.4931, 0.6961], ["O", 0.3675, 0.9937, 0.7898], ["O", 0.2487, 0.7049, 0.7254], ["Ba", 0.4662, 0.4816, 0.7842], ["O", 0.471, 0.7059, 0.8098], ["Si", 0.0977, 0.3616, 0.8222], ["O", 0.6052, 0.188, 0.8983], ["O", 0.8174, 0.1221, 0.6112], ["O", 0.7105, 0.849, 0.6103], ["Si", 0.9969, 0.8452, 0.9516], ["O", 0.0098, 0.5366, 0.6079], ["Si", 0.0219, 0.4401, 0.8749], ["O", 0.0152, 0.2575, 0.7426], ["Ba", 0.1315, 0.0137, 0.8122], ["O", 0.0337, 0.5126, 0.7513], ["O", 0.5096, 0.7686, 0.6603], ["O", 0.3162, 0.1876, 0.7686], ["O", 0.5402, 0.4854, 0.6099], ["O", 0.1366, 0.2546, 0.67], ["O", 0.2634, 0.7203, 0.6435], ["O", 0.735, 0.7787, 0.7098], ["O", 0.0096, 0.5072, 0.6986], ["O", 0.9975, 0.8377, 0.9182], ["O", 0.6173, 0.2918, 0.9635], ["O", 0.3978, 0.1537, 0.8329], ["Si", 0.0672, 0.9421, 0.891], ["Si", 0.0834, 0.6159, 0.724], ["Ba", 0.1518, 0.0502, 0.6527], ["O", 0.3396, 0.9834, 0.6538], ["O", 0.672, 0.3259, 0.7366], ["O", 0.8147, 0.1402, 0.9639], ["Si", 0.6243, 0.0548, 0.8931], ["O", 0.4016, 0.6556, 0.6095], ["Ba", 0.6203, 0.0657, 0.6501], ["O", 0.4452, 0.0727, 0.7385], ["O", 0.1011, 0.9955, 0.7087], ["O", 0.6971, 0.0598, 0.8648], ["O", 0.234, 0.023, 0.892], ["O", 0.3026, 0.5103, 0.6555], ["O", 0.7493, 0.5981, 0.7473], ["O", 0.9825, 0.563, 0.8634], ["Ba", 0.495, 0.7881, 0.7174], ["Si", 0.5899, 0.1707, 0.7219], ["O", 0.193, 0.3474, 0.9626], ["O", 0.6717, 0.8588, 0.9622], ["Si", 0.6756, 0.0027, 0.953], ["O", 0.9871, 0.3444, 0.8463], ["O", 0.6507, 0.7685, 0.7609], ["O", 0.015, 0.0514, 0.8861], ["O", 0.8685, 0.6775, 0.6116], ["Ba", 0.2421, 0.7047, 0.7871], ["O", 0.8947, 0.3534, 0.8955], ["Si", 0.059, 0.8783, 0.7318], ["O", 0.8608, 0.6992, 0.9618], ["Si", 0.3016, 0.8703, 0.6309], ["O", 0.349, 0.3561, 0.9196], ["O", 0.1369, 0.2416, 0.8232], ["O", 0.635, 0.3002, 0.6099], ["Si", 0.3353, 0.3483, 0.9523], ["O", 0.6899, 0.0119, 0.9194], ["O", 0.3465, 0.6767, 0.96], ["Ba", 0.1622, 0.6551, 0.9297], ["O", 0.8387, 0.9839, 0.6545], ["O", 0.4294, 0.932, 0.609], ["O", 0.4257, 0.714, 0.8621], ["O", 0.5323, 0.9944, 0.9631], ["O", 0.5495, 0.2111, 0.6917], ["Si", 0.6515, 0.4612, 0.729], ["O", 0.4589, 0.5036, 0.8422], ["Si", 0.6454, 0.3592, 0.6765], ["Si", 0.382, 0.8342, 0.8652], ["O", 0.0185, 0.7209, 0.7226], ["O", 0.1451, 0.8177, 0.614], ["O", 0.6609, 0.0797, 0.7146], ["O", 0.3202, 0.2056, 0.965], ["O", 0.4204, 0.9205, 0.8366], ["O", 0.9875, 0.0074, 0.61], ["Si", 0.3761, 0.6656, 0.6417], ["O", 0.9249, 0.8668, 0.7493], ["O", 0.2495, 0.4717, 0.7613], ["O", 0.4608, 0.9151, 0.893], ["O", 0.0273, 0.37, 0.7934], ["O", 0.3619, 0.2066, 0.612], ["Si", 0.9567, 0.4779, 0.6676], ["O", 0.7862, 0.363, 0.6655], ["O", 0.9822, 0.4878, 0.9601], ["O", 0.0112, 0.8225, 0.8655], ["O", 0.6189, 0.1373, 0.8117], ["O", 0.9771, 0.6252, 0.6546], ["O", 0.4963, 0.4309, 0.732], ["Ba", 0.6945, 0.6908, 0.6551], ["Si", 0.9962, 0.658, 0.6219], ["Ba", 0.7189, 0.3093, 0.8518], ["O", 0.0991, 0.7559, 0.822], ["Ba", 0.7739, 0.4427, 0.9316], ["O", 0.1817, 0.9214, 0.7552], ["Si", 0.4017, 0.6071, 0.8363], ["Ba", 0.6854, 0.9491, 0.8187], ["Si", 0.3351, 0.0582, 0.762], ["Si", 0.1546, 0.3686, 0.6474], ["Ba", 0.3972, 0.0833, 0.9331]]}, "definitions": "The barrier for holes is the channel's valence edge less the insulator's, and that for electrons is the insulator's conduction edge less the channel's. By our own rule, the glass's valence edge passes over one filled level for every 20 anions, which in oxides usually puts it 0.2 to 0.7 eV under the highest, and with nitrogen can put it further. Its conduction edge passes over up to as many empty levels that are spread over fewer than ten atoms.", "run_times": ["r²SCAN and HSE06 on the channel's crystal (4 atoms): 11 s on 16 vCPUs (Intel Xeon).", "melt, quench and vibrations of the glass with PET-MAD, 6 runs (104 atoms): 977 to 2,021 s each on 4 vCPUs (AMD EPYC, Intel Xeon).", "r²SCAN relaxation of the glass in the DFT code, 6 runs (104 atoms): 149 to 1,485 s each on 16 vCPUs (AMD EPYC, Intel Xeon).", "levels of the glass in the DFT code, once with HSE06 and twice with dielectric-dependent PBE0, 6 runs (104 atoms): 160 to 282 s each on 16 vCPUs (AMD EPYC).", "melt and quench of the insulator on the channel with PET-MAD, 10 runs (289 atoms): 1,149 to 2,038 s each on 16 vCPUs (AMD EPYC).", "r²SCAN relaxation of the stack in the DFT code, 10 runs (379 atoms): 399 to 602 s each on 16 vCPUs (AMD EPYC)."]}